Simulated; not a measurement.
{"formula": "Cu3Ti4O12", "space_group": "Im-3", "property": "orbital make-up of the electronic states", "method": {"name": "r²SCAN, with Löwdin's projections of the states", "program": "our DFT code", "known_error": "In our tests on 61 crystals, our DFT code and VASP agreed within 0.05 eV on a centre and 1 point on a share nine times in ten, but another choice of orbitals often changes a share by 10 to 60% of itself, and typically moves a centre by 0.1 eV, or by 0.3 for an early metal's d and 0.7 for a metal's p."}, "notes": ["Our DFT code projects the states on free atoms' orbitals, made orthogonal by Löwdin's method, and our own script averages over energy, so counts and shares are approximate.", "A shell's centre is the mean energy of the middle 80% of its filled states, over all its element's atoms, and its marks are the means around their 10% and 90% points. Its count includes its share of the bonds, so a formally empty shell has one too.", "What a shell has below the lowest energy that is counted, as in the 2s bands of N, O and F, is left out, so its count can be short.", "Energies are from the Fermi level, and states are counted down to −12 eV. A shell may have gaps between its marks, so its centre is a mean and needn't be a level. Weight in a distant band can pull a mark far out, and the centre too.", "Densities of states are of both spins, and are converged to about 5%, except beside narrow peaks and in dips. Those at the Fermi level are averaged over about 0.1 eV, so beside a steep edge they take in its tail.", "The rest of the states lies in shells that aren't named, such as most elements' outer s, or in no orbital, as between the atoms. Most metals' empty p shells aren't projected on, so their neighbours' counts and shares take in part of that weight.", "The remaining notes are on the crystal's structure and ground state.", "Without a U, r²SCAN can turn an insulating oxide or halide with moments into a metal.", "r²SCAN can give a metal moments that are too large, or that the real one lacks, and can choose the wrong order."], "caution": "The crystal's structure or ground state is in some doubt; see the notes after the results.", "values": {"filled_shells": {"Cu 3d": {"electrons_per_atom": 9.1, "centre_eV": -3.27, "lower_mark_eV": -5.7, "upper_mark_eV": -1.5}, "Ti 3d": {"electrons_per_atom": 1.9, "centre_eV": -4.24, "lower_mark_eV": -6.1, "upper_mark_eV": -1.7}, "O 2p": {"electrons_per_atom": 4.9, "centre_eV": -3.65, "lower_mark_eV": -5.9, "upper_mark_eV": -1.4}}, "states_at_the_fermi_level_per_eV_per_atom": 0.24, "mean_states_per_eV_per_atom_in_ranges_from_the_fermi_level": {"−1.5 to 0 eV": 0.38, "−0.3 to 0 eV": 0.14, "0 to 0.3 eV": 0.35, "0 to 1.5 eV": 0.18}, "shares_at_the_fermi_level_percent": {"O 2p": 45, "Cu 3d": 34, "Ti 3d": 17, "the rest": 4}, "states_at_the_fermi_level_per_eV_per_atom_of_its_element": {"Cu 3d": 0.52, "Ti 3d": 0.2, "O 2p": 0.17}}, "structure": {"cell": {"a": 7.312}, "sites": [["Cu", "6b", 0, 0.5, 0.5], ["Ti", "8c", 0.25, 0.25, 0.25], ["O", "24g", 0, 0.177, 0.3163]], "relaxed_in": "r²SCAN", "starting_structure": "a calculated one from the Materials Project"}, "ground_state": {"method": "r²SCAN", "program": "our DFT code", "energy_above_hull_meV_per_atom": 62, "magnetic_order": "ferromagnetic", "kind_of_order_is_decided_in_this_method": false}, "notes_on_the_results": {"notes": ["Within 1.5 eV of the Fermi level the density of states, per eV and atom and averaged over about 0.1 eV, is highest (1.20) at the lower end of that range. Within 1.5 eV of the Fermi level it is lowest (0.000) at +1.45 eV.", "The remaining notes are on the crystal's structure and ground state.", "The magnetic order is undecided, since the lowest states are too close to rank with confidence."]}, "run_times": {"this_property": ["Our DFT code, r²SCAN single point with density of states (19 atoms, 7×7×7 k-mesh, 13×13×13 k-mesh for the density of states, spin-polarised): 40 s on 16 vCPUs (AMD EPYC)."]}}